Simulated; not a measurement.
{"formula": "Ag2ZnSiS4", "space_group": "Pmn2_1", "property": "point defect", "of": {"defect": "Al on Si's site"}, "method": {"name": "r²SCAN supercell at one k-point, searched from several starting structures in PBEsol, corrected for its size, and set against HSE06's band edges", "program": "VASP 6.6.1, with our DFT code for the band edges and the permittivity, and pydefect 0.10.1 for the correction", "known_error": "Twenty-four acceptors' levels were 0.26 eV from measured ones on average, and mostly too deep; formation energies were 0.5 eV off for Schottky and Frenkel pairs, nearly all in halides, and a like calculation of neutral oxygen vacancies was 0.8 eV off."}, "notes": ["Charges from +1 to −1 were calculated, in a supercell of 48 atoms whose images lie 9.5 Å apart. There, at one mean-value k-point, away from Γ, VASP relaxed nine defect structures with PBEsol, and then, with r²SCAN, the best at each charge that the defect held. A relaxation stops, often at its first step in the second functional, once it is predicted to gain under 4 meV more in the first or 8 meV in the second, and that gain is counted. One that runs out of steps may have up to 50 meV left. The size correction (after Kumagai and Oba) uses a static permittivity of 7.9 to 8.8 by axis.", "The remaining notes are on the crystal's structure and ground state.", "r²SCAN puts Cu's and Ag's filled d levels too high, so such a compound's gap is typically 0.6 to 1.1 eV too narrow, and can close."], "caution": "Some of these results are doubtful; see the notes after them.", "structure": {"cell": {"a": 7.321, "b": 7.045, "c": 6.444}, "sites": [["Ag", "4b", 0.2395, 0.1662, 0], ["Zn", "2a", 0, 0.3614, 0.4809], ["Si", "2a", 0, 0.6637, 0.9849], ["S", "2a", 0, 0.3909, 0.8452], ["S", "2a", 0, 0.6522, 0.3152], ["S", "4b", 0.2387, 0.8196, 0.8904]], "relaxed_in": "r²SCAN", "starting_structure": "a calculated one from the Open Quantum Materials Database"}, "values": {"host_band_gap_eV": 2.54, "stable_charges": [0, -1], "transition_levels": [{"charges": "0/-1", "above_valence_band_eV": 0.53, "below_conduction_band_eV": 2.01}], "formation_energy_with_fermi_level_at_valence_band_top_eV": {"+1": 1.09, "0": 0.78, "-1": 1.31}, "formation_energy_with_fermi_level_in_mid_gap_eV": 0.04, "growth_for_these_energies": {"favours_the_defect": "most", "chemical_potentials_from_elements_at_0_K_eV": {"Al": -3.38, "Si": -2.31}, "in_equilibrium_with": ["elemental S", "solid ZnS from the Materials Project", "solid Ag₁₀Si₃S₁₁ from the Materials Project", "solid AgAlS₂ from the Materials Project"]}, "unpaired_electrons": {"0": 1, "-1": 0}}, "ground_state": {"method": "r²SCAN", "program": "our DFT code", "energy_above_hull_meV_per_atom": 14, "magnetic_order": "none"}, "notes_on_the_results": {"notes": ["Aligned by the mean electrostatic potential, HSE06's valence-band top lies 0.50 eV below r²SCAN's, and its conduction-band bottom 0.20 eV above r²SCAN's, whose gap is 1.84 eV with the supercell's settings. Unless it is said below, a deep level stays put while those edges move, so its depth changes by that edge's shift.", "No positive state was found to be stable in the gap (though the crossing (+1/0) lies only 0.32 eV inside the valence band).", "At a charge of −1, it has 4 S at 2.24 Å, where Si had 4 S at 2.12 to 2.15 Å. At a charge of 0, with one unpaired electron and 53% of the atoms' spin on five S and one Ag, it has 4 S at 2.25 Å, where Si had 4 S at 2.12 to 2.15 Å.", "The following capture's numbers are only for information, and aren't settled, since its level may in truth be shallow. At a charge of 0 the defect can capture an electron from the conduction-band bottom, which frees 2.01 eV. The atoms then move, by 1.1 amu^½ Å in mass-weighted distance, and give 0.12 eV to phonons, so the emission peaks at 1.89 eV. Of that relaxation, 0.08 eV is the correction for the cell's size, mostly for the ions' polarisation beyond it. The motion and its forces are only those within the cell. They relax too little within the cell for the phonons' energy to be told from noise, but by a classical estimate the band is 0.19 eV wide at half its height at 300 K. As it came, that energy is 40 meV, for a Huang–Rhys factor of 3.0, which is only for information. The two states' parabolas cross 7.2 eV up, which is the classical barrier to capture without light. Any error in HSE06's gap passes into these energies.", "These further numbers aren't settled. At a charge of 0 the search for a trapped hole found one that is bound by 0.43 eV, but only 22% of it lies on its leading atom. The distortion that traps the hole costs 0.18 eV, so that its light would peak at 1.93 eV.", "With the Fermi level less than 1.23 eV below the conduction-band bottom its energy is below zero, so it would form until it had pushed the Fermi level back.", "At a charge of +1, where it isn't stable, the last carriers may be the band's own, which only so small a cell holds near the defect. The depth of the level (0/−1) is nearly all the valence-band top's move to HSE06's and the size correction, so it may in truth be shallow. Only the nearest neighbours are listed, so longer bonds may be left out. HSE06 often makes so wide a gap too narrow, by a few tenths of an eV or, in the widest, by over 2 eV, so levels may lie further from one edge or both than is given, and one just inside the true gap may be missed. The edges' error also passes into the formation energies of charged states, and of those with a shallow or localised carrier.", "The remaining notes are on the crystal's structure and ground state.", "The crystal lies 14 meV per atom above another structure of this formula, one from the Materials Project in space group Pc."]}, "run_times": {"this_property": ["Our DFT code, r²SCAN single point (16 atoms, 36 k-points): 12 s on 4 vCPUs (AMD EPYC).", "Our DFT code, HSE06 single point (16 atoms, 36 k-points): 84 s on 16 vCPUs (AMD EPYC).", "Our DFT code, r²SCAN single point with band energies (16 atoms, 54 k-points, bands at 4 k-points): 16 s on 4 vCPUs (AMD EPYC).", "Our DFT code, r²SCAN DFPT Γ-point phonons, permittivity and Born charges with their ground state (16 atoms, 48 k-points, 150-point k-mesh for the density and further k-points of its own for the field's response): 2.2 min on 16 vCPUs (AMD EPYC).", "pydefect, finite-size charge corrections, 19 runs: 1 to 4 s each on 4 vCPUs, summing to 43 s.", "Its runs, timed or not, include those on the perfect crystal, and any on an element, but not those behind its hull of competing phases."]}}